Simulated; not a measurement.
{"property": "energy of a planar fault in a random alloy", "host": "ZnSe", "host_structure": "zinc-blende", "alloy": "ZnSe(1−x)Te(x) at x = 0.25", "fault": "intrinsic stacking fault on (1 1 1)", "series": ["The intrinsic stacking fault on (1 1 1) in zinc-blende ZnSe(1−x)Te(x)"], "definition": "The energy is the excess over the same cell before it slips, for each unit of area. It's the mean over six planes, each slipped in turn in its three directions, with no atoms changing places, and so with no segregation. The alloy is taken as random, in the host's structure, and needn't be stable so.", "method": "r²SCAN, with plane waves and PAW, in a leaning periodic cell of 144 atoms with no vacuum, and one fault in its 20 Å. The cell is a special quasirandom one of our own making, with as many guests in each plane, annealed so that their pairs, and the changes in those on slipping, are near a random alloy's. Its volume and atoms were relaxed. After each slip the atoms and the cell's height relaxed again. The plane waves faded out smoothly about a cutoff of 450 eV, with Gaussian smearing of 0.02 eV, and energies are taken to zero width. It was relaxed on 2×2×1 k-points, and its energy is on 3×3×1. The DFT code's search for lower electronic states ran on each final structure, and included magnetic ones. HSE06 and PBEsol repeated every slip as single points on r²SCAN's structures, at 300 and 300 eV. The structures were scaled by 0.994 for PBEsol, which brings the pure host to that functional's own volume. HSE06 took the coarser mesh, and its energies add r²SCAN's change from that to the finer one. There is no spin–orbit coupling, and no vibration or temperature. r²SCAN took 3 such cells, from different seeds, and the energy is their mean. The other methods took the first alone, and add r²SCAN's change from that to the mean. The details below are the first's.", "known_errors": "The changes from the pure host missed their check against six measured alloys, of Cu, Ag, Ni and Ge. All fell, as measured, but five fell too far, and the median error was 91% (19 mJ/m²). In Cu that can take the energy below zero, where the measured ones stay positive. The one semiconductor was GeSi, whose measured change is within its own error. Real alloys needn't be random. Denser k-meshes moved three metallic alloys' energies by about 2 mJ/m² or less, which is up to a third of a small one. Six pure metals in this short cell were within 3 mJ/m² of their own records, which is 16% for Ag. Dilute cells from different seeds can be alike, and then understate the error.", "fault_energy_mJ_per_m2": {"r2SCAN": 19.7, "HSE06": 14.2, "PBEsol": 19.4}, "agreement": "The methods agree on the sign. They span 5.5, or 31% of their mean size.", "by_cell_r2SCAN_mJ_per_m2": [19.2, 20.1, 19.7], "by_slip_mJ_per_m2": {"r2SCAN": [14.5, 18.8, 18.8, 20.4, 18.0, 23.0, 20.0, 20.9, 18.0, 18.5, 16.0, 22.5, 17.5, 19.5, 21.2, 18.5, 19.9, 19.3], "HSE06": [9.2, 13.4, 13.3, 15.0, 12.5, 17.3, 14.5, 15.5, 12.5, 13.3, 10.8, 17.0, 12.1, 13.9, 15.8, 13.0, 14.4, 13.8], "PBEsol": [14.5, 18.8, 18.7, 20.2, 17.8, 22.6, 19.6, 20.7, 17.8, 18.4, 16.0, 22.4, 17.2, 19.1, 21.0, 18.4, 19.6, 18.9]}, "standard_deviation_of_single_slips_r2SCAN_mJ_per_m2": 2.1, "at_the_fault_r2SCAN": {"on_the_coarser_mesh_mJ_per_m2": 19.2, "expansion_along_the_normal_ang": 0.025, "bonds_across_a_plane": {"Se–Zn": {"count": 27.0, "mean_ang": 2.471}, "Te–Zn": {"count": 9.0, "mean_ang": 2.615}}}, "before_the_slip_r2SCAN": {"a_ang": 5.779, "a_over_the_host's": 1.0198, "bonds_in_the_cell": {"Se–Zn": {"count": 216.0, "mean_ang": 2.469}, "Te–Zn": {"count": 72.0, "mean_ang": 2.61}}, "mean_bader_charges_e": {"Zn": 0.78, "Se": -0.84, "Te": -0.61}, "cell_ang": [[12.259, -7.078, 0.0], [0.0, 14.156, 0.0], [0.0, 0.0, 20.019]], "atoms_ang": ["Zn 2.164 1.252 0.463", "Zn 4.091 4.721 0.395", "Zn 6.124 1.164 0.300", "Zn 8.167 4.560 0.434", "Zn 10.243 1.148 0.442", "Zn 0.022 11.656 0.438", "Zn 2.041 8.259 0.443", "Zn 4.057 -2.332 0.448", "Zn 5.997 8.327 0.458", "Zn 8.039 -2.275 0.329", "Zn 10.195 -5.875 0.384", "Zn 0.123 4.806 0.474", "Se 2.068 1.187 2.925", "Se 4.049 4.747 2.871", "Te 6.097 1.197 2.917", "Se 8.168 4.655 2.886", "Se 10.294 1.190 2.923", "Se 0.055 11.713 2.902", "Se 2.057 8.260 2.923", "Se 4.022 -2.382 2.935", "Se 6.043 8.265 2.919", "Te 8.150 -2.331 2.943", "Te 10.215 -5.910 2.957", "Se 0.082 4.791 2.939", "Zn 3.992 2.458 3.790", "Zn 6.116 5.887 3.586", "Zn 8.281 2.347 3.765", "Zn 10.251 5.737 3.628", "Zn 0.052 9.404 3.767", "Zn 2.017 -1.173 3.745", "Zn 4.042 9.440 3.779", "Zn 5.983 -1.226 3.867", "Zn 8.042 -4.776 3.837", "Zn 10.324 -1.125 3.802", "Zn 0.107 2.446 3.696", "Zn 2.090 5.951 3.775", "Se 4.072 2.359 6.251", "Te 6.083 5.924 6.189", "Se 8.195 2.254 6.224", "Te 10.252 5.830 6.234", "Se 0.037 9.371 6.235", "Se 2.087 -1.213 6.228", "Se 4.054 9.480 6.260", "Se 6.097 -1.193 6.315", "Se 8.118 -4.636 6.296", "Se 10.231 -1.153 6.278", "Te 0.049 2.408 6.305", "Se 2.040 5.955 6.262", "Zn 0.126 -0.065 7.155", "Zn 2.172 3.663 7.156", "Zn 4.075 0.007 7.046", "Zn 6.168 3.434 6.969", "Zn 8.168 -0.060 7.070", "Zn 10.224 3.359 7.041", "Zn 0.001 7.058 7.122", "Zn 2.014 10.613 7.066", "Zn 3.980 7.177 7.137", "Zn 6.075 -3.532 7.113", "Zn 8.184 7.194 7.062", "Zn 10.137 -3.469 7.136", "Se 0.071 0.025 9.617", "Se 2.026 3.588 9.607", "Se 4.068 -0.028 9.504", "Te 6.079 3.521 9.577", "Se 8.182 -0.100 9.555", "Te 10.288 3.466 9.638", "Se 0.011 7.047 9.601", "Se 2.043 10.600 9.542", "Se 4.012 7.131 9.613", "Se 6.113 -3.516 9.575", "Te 8.175 7.155 9.663", "Se 10.231 -3.502 9.615", "Zn 2.104 1.219 10.317", "Zn 3.967 4.800 10.474", "Zn 6.133 1.030 10.335", "Zn 8.192 4.698 10.542", "Zn 10.200 1.003 10.473", "Zn 0.139 11.867 10.468", "Zn 2.001 8.276 10.432", "Zn 4.060 -2.368 10.276", "Zn 5.986 8.350 10.467", "Zn 8.168 -2.408 10.424", "Zn 10.353 -5.813 10.481", "Zn -0.004 4.730 10.428", "Te 2.016 1.213 12.932", "Se 4.034 4.782 12.935", "Te 6.186 1.200 12.945", "Se 8.210 4.743 12.986", "Se 10.239 1.151 12.933", "Se -0.014 11.792 12.927", "Se 2.024 8.213 12.911", "Te 4.079 -2.442 12.894", "Se 6.103 8.251 12.926", "Se 8.248 -2.405 12.894", "Se 10.211 -5.874 12.953", "Se -0.022 4.761 12.915", "Zn 4.091 2.487 13.861", "Zn 6.116 5.895 13.630", "Zn 8.316 2.425 13.824", "Zn 10.237 5.927 13.734", "Zn 0.013 9.425 13.650", "Zn 1.972 -1.241 13.845", "Zn 4.056 9.279 13.834", "Zn 6.250 -1.276 13.745", "Zn 8.145 -4.739 13.711", "Zn 10.228 -1.164 13.754", "Zn -0.103 2.461 13.783", "Zn 1.994 5.902 13.788", "Se 4.048 2.380 16.328", "Te 6.084 5.887 16.231", "Se 8.203 2.386 16.303", "Se 10.244 5.917 16.207", "Te 0.006 9.444 16.273", "Se 2.035 -1.180 16.291", "Se 4.069 9.397 16.309", "Te 6.160 -1.199 16.339", "Se 8.178 -4.707 16.186", "Se 10.243 -1.178 16.219", "Se 0.005 2.387 16.234", "Se 2.007 5.865 16.278", "Zn -0.002 0.023 16.973", "Zn 2.021 3.546 17.124", "Zn 3.988 0.051 17.122", "Zn 6.126 3.437 17.140", "Zn 8.316 0.063 17.127", "Zn 10.148 3.626 17.163", "Zn -0.002 6.973 17.148", "Zn 2.135 10.670 17.172", "Zn 3.957 7.097 17.176", "Zn 6.129 -3.686 17.144", "Zn 8.259 7.132 16.968", "Zn 10.211 -3.529 16.940", "Te 0.064 -0.033 19.582", "Se 2.077 3.567 19.608", "Se 4.088 -0.006 19.597", "Se 6.102 3.506 19.598", "Se 8.202 0.063 19.584", "Se 10.221 3.482 19.633", "Se 0.027 7.102 19.626", "Se 2.086 10.586 19.639", "Se 4.027 7.075 19.641", "Se 6.048 -3.531 19.611", "Te 8.094 7.036 19.575", "Te 10.229 -3.438 19.540"]}, "run_times": ["r²SCAN relaxation of the perfect crystal, in the DFT code (2 atoms): 9 s on 8 vCPUs (AMD EPYC).", "r²SCAN relaxation and single point of the perfect alloy, in the DFT code, 3 runs (144 atoms): 781 to 1,014 s each on 16 vCPUs (AMD EPYC, Intel Xeon).", "r²SCAN relaxation and single point of the alloy, slipped on one plane, in the DFT code, 54 runs (144 atoms): 566 to 3,965 s each on 16 vCPUs (AMD EPYC, AMD EPYC 9755, Intel Xeon, Intel Xeon 6975P-C, Intel Xeon Platinum 8488C).", "HSE06 single points on r²SCAN's structures, in the DFT code (144 atoms): 294 s on one H100.", "PBEsol search for the perfect crystal's volume, in the DFT code (2 atoms): 4 s on 8 vCPUs (AMD EPYC).", "PBEsol single points on r²SCAN's structures, in the DFT code, 19 runs (144 atoms): 158 to 600 s each on 16 vCPUs (AMD EPYC, AMD EPYC 9755, Intel Xeon, Intel Xeon 6975P-C)."]}